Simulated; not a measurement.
{"material": "amorphous SiO₂/largely crystalline HfO₂ with an oxide layer of 75% Sc and 25% P", "family": "dipole layers between amorphous silica and largely crystalline hafnia", "design": {"dopant": "P", "codopant": "Sc", "share": 75}, "added_cations_1e14_per_cm2": {"P": 1.81, "Sc": 5.44}, "method": "Learned potentials made this structure. NEP89 quenched the two films, and PET-MAD relaxed them, and then, with every mass set to 25 u, melted the middle of the stack at 5000 K, held it at 3200 K for 4.5 ps, cooled it to 1400 K in 9 ps and then to 100 K, and relaxed it. r²SCAN at 500 eV (PAW, Γ point, dipole correction) then relaxed it for up to 12 steps, towards 0.12 eV/Å. Atoms tagged 0 stayed where the potentials put them, and those tagged 2 moved as one body. The undoped stacks' and crystalline oxides' values were calculated beforehand in the DFT code, with the same PAW files. A threshold shift is the vacuum step of a blank, which is the same stack with a layer of HfO₂, less this stack's. In trials with P alone, no chain of bonds joined the silica to the hafnia in 3 of 16 cells. The shift of such a cell is that of two separate faces with the oxide between them, and not of a bonded gate stack.", "check_against_measurements": "This method missed its check: for six elements, differences between mean shifts were 0.32 V off, where 0.25 was allowed and predicting no change gives 0.44. That supports a large change's direction, and not its size. The other quantities are unchecked. No measured shift was compared for P. Measured with Sc alone, in other stacks: −0.05 V for a whole film of its oxide, with fixed charge taken out (Adachi et al., ECS Transactions 11(4), 157, 2007).", "limits": "There is no silicon channel, gate metal or fixed charge, and the layer was put at the interface by hand. The potentials have no explicit long-range electrostatics. PET-MAD's energies favour large dipoles more than r²SCAN's do, so it probably exaggerates differences between layers. The slab's free faces can set its gap. The melt's height is fixed by an assumed volume for each oxide, which the added thickness mostly repeats.", "note": "This is one small glass. Its step scatters from glass to glass by 0.6 to 1.2 V, depending on the layer, so only the mean of many is a prediction. A state's shares are as the DFT code divides it among the atoms, and another division would give other shares.", "zero_of_the_shifts": "The blank only adds HfO₂ to HfO₂, which should shift nothing, yet its vacuum step lies 0.26 ± 0.05 V from that of the stack with no layer, for an unknown cause. So the zero of these shifts is unsure by about that much, and those from the blank were mostly more negative than the measured ones. This layer's mean shift is negative from the blank and positive from the stack with no layer, so the calculation doesn't show which way it moves a threshold.", "threshold_shift_of_all_cells_V": {"mean": -0.219, "standard_error": 0.077, "cells": 128, "mean_from_the_stack_with_no_layer": 0.046}, "r2SCAN": {"vacuum_step_hafnia_less_silica_eV": 0.367, "slab_gap_eV": 3.641, "highest_filled_state_shares": {"O": 0.96, "Si": 0.0, "Hf": 0.04, "P": 0.0, "Sc": 0.0}, "lowest_empty_state_shares": {"O": 0.65, "Si": 0.28, "Hf": 0.01, "P": 0.0, "Sc": 0.06}, "threshold_shift_V": -1.366, "largest_force_left_eV_per_angstrom": 0.411, "dopants": {"P": {"effective_coordination_number": 3.92, "oxygen_bond_angstrom": 1.541, "share_of_its_oxygens_on_Si": 0.12, "share_of_its_oxygens_on_Hf": 0.75}, "Sc": {"effective_coordination_number": 4.8, "oxygen_bond_angstrom": 2.071, "share_of_its_oxygens_on_Si": 0.38, "share_of_its_oxygens_on_Hf": 0.58}}, "Si_O_Si_bridges": 44, "oxygens_on_one_Si": 8, "O_O_bonds": 0}, "structure_from_the_learned_potentials": {"cell_angstrom": [10.5, 10.5, 29.0], "elements": "O O Si Si Si Si O Si O O O Si O O O O O O O O Si Si Si Si O O O O O O O Si O O O O O O Si O Si O O O Si Si Si Si O O Si Si Si O O O Si O O O O O O Si Si Si O O O O O O Hf O O O Hf O Hf O O Hf Hf O Hf O O O O Hf O Hf Hf O O O O O O O O O O O O O O O O Hf O O Hf Hf O Hf O O O O Hf Hf Hf O Hf Hf Hf Hf O O O O O O Hf O O O O Hf Hf O O Hf O P O O O O O Sc Sc O P O Sc O O Sc O O Sc O Sc O", "tags": "0100001111100111010100100100001000100110110110111110111110110001001100001121112222212221222111221122212121111112122221121212122112112221121121211111111111111111111111", "positions_angstrom": [[1.488, 1.186, 6.911], [3.565, 1.253, 10.024], [5.208, 3.607, 6.255], [2.001, 6.512, 8.476], [0.108, 1.765, 7.605], [2.524, 10.424, 6.685], [0.611, 4.539, 11.474], [1.486, 9.896, 13.357], [1.014, 3.119, 13.762], [1.385, 0.154, 14.795], [4.824, 1.429, 12.171], [10.142, 4.735, 7.905], [2.964, 9.984, 8.203], [0.274, 9.826, 10.462], [4.385, 9.134, 9.928], [8.414, 8.982, 10.903], [0.076, 7.246, 5.111], [10.133, 6.291, 17.492], [6.92, 10.474, 6.123], [6.621, 7.044, 11.939], [5.449, 0.636, 6.457], [6.545, 5.991, 6.396], [5.296, 6.169, 11.689], [3.738, 6.014, 6.12], [5.057, 3.62, 7.871], [6.153, 3.979, 10.255], [7.717, 6.801, 5.64], [5.443, 2.107, 5.778], [2.614, 6.814, 5.287], [1.752, 9.341, 5.753], [2.406, 7.227, 9.854], [5.653, 4.68, 8.934], [9.348, 0.839, 7.096], [1.266, 7.563, 7.479], [6.403, 0.059, 10.421], [9.539, 5.99, 7.084], [3.376, 6.123, 7.705], [2.167, 8.486, 13.435], [9.827, 5.442, 11.056], [9.103, 8.836, 6.226], [3.879, 7.672, 10.34], [0.499, 1.713, 9.152], [10.342, 3.314, 7.125], [8.608, 3.588, 14.398], [6.18, 0.422, 12.022], [9.23, 7.217, 6.04], [3.277, 1.436, 11.61], [6.693, 8.13, 13.184], [4.876, 6.22, 10.02], [9.379, 4.918, 9.516], [10.319, 0.919, 10.382], [4.172, 0.146, 9.082], [9.94, 8.721, 11.421], [7.26, 1.498, 12.481], [8.763, 5.098, 12.363], [10.157, 7.091, 11.19], [1.04, 3.134, 12.184], [7.96, 9.428, 8.32], [2.597, 2.875, 11.72], [8.757, 0.897, 9.963], [6.523, 4.466, 5.829], [3.907, 4.44, 5.692], [3.986, 0.092, 5.937], [7.846, 10.067, 9.837], [1.427, 7.761, 5.863], [8.323, 10.082, 6.894], [5.089, 4.885, 12.548], [4.078, 7.322, 11.94], [5.176, 6.732, 5.929], [1.083, 5.178, 8.516], [6.45, 5.825, 8.047], [5.37, 0.556, 8.076], [7.761, 2.159, 15.818], [10.414, 9.48, 12.866], [7.549, 4.249, 22.067], [8.738, 8.193, 19.232], [3.592, 7.156, 17.275], [9.204, 5.276, 20.095], [7.55, 8.03, 23.446], [0.554, 6.783, 21.864], [4.049, 4.254, 22.076], [5.8, 5.365, 22.35], [4.047, 8.033, 23.451], [9.279, 0.676, 20.083], [5.8, 0.121, 22.358], [0.549, 4.254, 22.076], [9.299, 1.484, 23.838], [5.719, 2.978, 14.396], [2.298, 1.489, 23.846], [4.049, 2.785, 23.47], [5.799, 1.486, 23.836], [9.644, 4.44, 18.216], [7.76, 6.582, 19.749], [2.288, 0.22, 20.231], [2.299, 9.181, 23.882], [2.299, 3.933, 23.889], [4.49, 1.203, 15.65], [1.496, 8.018, 16.87], [9.296, 3.929, 23.888], [0.552, 9.508, 22.066], [4.042, 1.536, 21.883], [0.681, 3.148, 19.041], [2.298, 6.738, 23.829], [5.806, 7.583, 14.436], [7.548, 1.531, 21.881], [9.459, 1.218, 15.366], [8.191, 8.469, 13.509], [3.945, 3.564, 18.871], [5.946, 5.646, 20.117], [5.725, 4.355, 18.577], [0.602, 10.164, 18.162], [4.037, 6.784, 21.865], [7.346, 1.191, 19.596], [0.551, 8.031, 23.451], [5.801, 9.177, 23.878], [2.299, 0.127, 22.363], [7.549, 9.504, 22.06], [9.098, 8.687, 16.234], [5.874, 9.523, 12.756], [4.047, 9.508, 22.066], [2.403, 3.537, 17.706], [0.549, 2.784, 23.47], [5.674, 10.121, 16.599], [9.3, 6.734, 23.818], [10.118, 8.397, 17.814], [9.299, 5.365, 22.35], [2.299, 5.371, 22.355], [1.034, 6.017, 15.992], [5.823, 10.497, 20.222], [5.802, 3.931, 23.888], [7.615, 5.533, 17.953], [3.851, 8.874, 15.944], [5.797, 6.737, 23.816], [0.551, 1.536, 21.883], [7.549, 2.782, 23.466], [6.859, 3.025, 19.494], [8.694, 2.954, 17.373], [9.298, 9.174, 23.876], [6.209, 8.334, 17.218], [3.991, 9.773, 19.72], [9.301, 0.121, 22.359], [5.126, 5.854, 17.115], [7.547, 6.777, 21.862], [0.621, 1.16, 19.543], [1.834, 1.667, 17.062], [8.855, 5.061, 13.999], [7.068, 0.254, 15.208], [3.65, 7.988, 19.064], [2.877, 6.384, 15.266], [2.321, 5.586, 17.658], [10.22, 5.654, 14.396], [3.749, 7.732, 14.194], [6.767, 6.712, 16.286], [6.982, 0.739, 17.695], [4.832, 2.698, 15.64], [7.741, 5.858, 14.637], [2.289, 10.178, 16.693], [0.126, 1.858, 11.654], [4.034, 0.012, 17.928], [6.146, 3.214, 12.363], [3.572, 3.515, 15.89], [5.906, 3.05, 16.746], [0.669, 2.179, 15.411], [0.61, 4.058, 16.518], [8.871, 9.859, 14.723], [2.372, 0.3, 12.293]]}, "structure_after_r2SCAN": {"cell_angstrom": [10.5, 10.5, 29.0], "elements": "O O Si Si Si Si O Si O O O Si O O O O O O O O Si Si Si Si O O O O O O O Si O O O O O O Si O Si O O O Si Si Si Si O O Si Si Si O O O Si O O O O O O Si Si Si O O O O O O Hf O O O Hf O Hf O O Hf Hf O Hf O O O O Hf O Hf Hf O O O O O O O O O O O O O O O O Hf O O Hf Hf O Hf O O O O Hf Hf Hf O Hf Hf Hf Hf O O O O O O Hf O O O O Hf Hf O O Hf O P O O O O O Sc Sc O P O Sc O O Sc O O Sc O Sc O", "tags": "0100001111100111010100100100001000100110110110111110111110110001001100001121112222212221222111221122212121111112122221121212122112112221121121211111111111111111111111", "positions_angstrom": [[1.488, 1.186, 6.911], [3.571, 1.274, 9.991], [5.208, 3.607, 6.255], [2.001, 6.512, 8.476], [0.108, 1.765, 7.605], [2.524, 10.424, 6.685], [0.577, 4.531, 11.449], [1.569, 9.823, 13.239], [0.965, 2.982, 13.716], [1.531, 0.044, 14.704], [4.737, 1.269, 12.208], [10.142, 4.735, 7.905], [2.964, 9.984, 8.203], [0.01, 9.789, 10.582], [4.38, 9.04, 9.885], [8.205, 8.993, 10.805], [0.076, 7.246, 5.111], [10.304, 6.048, 17.171], [6.92, 10.474, 6.123], [6.673, 6.855, 11.656], [5.449, 0.636, 6.457], [6.545, 5.991, 6.396], [5.405, 5.853, 11.489], [3.738, 6.014, 6.12], [5.057, 3.62, 7.871], [6.288, 4.138, 10.281], [7.717, 6.801, 5.64], [5.443, 2.107, 5.778], [2.614, 6.814, 5.287], [1.752, 9.341, 5.753], [2.393, 7.189, 9.87], [5.653, 4.68, 8.934], [9.348, 0.839, 7.096], [1.266, 7.563, 7.479], [6.266, 0.147, 10.299], [9.539, 5.99, 7.084], [3.376, 6.123, 7.705], [2.39, 8.48, 13.196], [9.805, 5.416, 10.95], [9.103, 8.836, 6.226], [3.9, 7.571, 10.296], [0.46, 1.613, 9.151], [10.342, 3.314, 7.125], [8.439, 3.414, 13.948], [6.088, 0.387, 11.933], [9.23, 7.217, 6.04], [3.256, 1.435, 11.578], [6.813, 7.994, 12.834], [4.782, 6.006, 9.878], [9.362, 4.852, 9.436], [10.196, 0.881, 10.385], [4.172, 0.146, 9.082], [9.636, 8.636, 11.572], [7.261, 1.367, 12.383], [8.664, 4.987, 12.139], [10.017, 7.055, 11.117], [0.988, 3.094, 12.136], [7.96, 9.428, 8.32], [2.544, 2.865, 11.666], [8.642, 0.959, 9.909], [6.523, 4.466, 5.829], [3.907, 4.44, 5.692], [3.986, 0.092, 5.937], [7.736, 10.127, 9.78], [1.427, 7.761, 5.863], [8.323, 10.082, 6.894], [5.256, 4.719, 12.567], [4.206, 7.074, 11.827], [5.176, 6.732, 5.929], [1.083, 5.178, 8.516], [6.45, 5.825, 8.047], [5.37, 0.556, 8.076], [7.747, 1.764, 15.624], [10.484, 9.354, 12.93], [7.746, 4.085, 21.652], [8.862, 8.017, 18.87], [3.779, 6.916, 16.965], [9.365, 5.128, 19.722], [7.747, 7.866, 23.031], [0.751, 6.619, 21.45], [4.246, 4.091, 21.662], [5.997, 5.202, 21.935], [4.245, 7.869, 23.037], [9.479, 0.523, 19.623], [5.997, -0.042, 21.944], [0.747, 4.09, 21.661], [9.496, 1.32, 23.424], [5.864, 2.761, 14.288], [2.496, 1.325, 23.431], [4.246, 2.621, 23.055], [5.997, 1.322, 23.421], [9.767, 4.224, 17.893], [7.905, 6.402, 19.392], [2.476, 0.048, 19.802], [2.497, 9.017, 23.468], [2.496, 3.77, 23.474], [4.592, 0.924, 15.326], [1.589, 7.781, 16.445], [9.493, 3.765, 23.473], [0.749, 9.344, 21.651], [4.239, 1.372, 21.468], [0.804, 3.065, 18.806], [2.495, 6.575, 23.415], [6.054, 7.571, 14.219], [7.745, 1.367, 21.466], [9.464, 0.937, 14.985], [8.421, 8.242, 12.972], [4.097, 3.428, 18.637], [6.099, 5.47, 19.736], [5.884, 4.156, 18.241], [0.705, 9.827, 17.814], [4.234, 6.62, 21.451], [7.565, 1.021, 19.23], [0.748, 7.867, 23.036], [5.999, 9.013, 23.463], [2.497, -0.037, 21.949], [7.747, 9.34, 21.645], [9.026, 8.293, 15.936], [5.971, 9.38, 12.507], [4.245, 9.344, 21.652], [2.515, 3.379, 17.536], [0.746, 2.62, 23.056], [5.738, 9.804, 16.284], [9.498, 6.57, 23.403], [10.215, 8.107, 17.454], [9.496, 5.201, 21.935], [2.496, 5.207, 21.94], [1.215, 5.786, 15.669], [6.027, 10.333, 19.802], [6.0, 3.767, 23.474], [7.784, 5.325, 17.587], [3.988, 8.646, 15.689], [5.995, 6.573, 23.402], [0.748, 1.372, 21.469], [7.746, 2.618, 23.052], [7.21, 2.885, 19.02], [8.988, 2.704, 16.864], [9.495, 9.01, 23.461], [6.224, 8.097, 17.112], [4.175, 9.581, 19.388], [9.498, -0.043, 21.944], [5.304, 5.617, 16.778], [7.745, 6.614, 21.448], [0.841, 0.981, 19.068], [1.802, 1.425, 17.106], [8.865, 4.894, 13.756], [7.123, -0.129, 14.87], [3.675, 7.852, 18.681], [3.046, 6.17, 14.931], [2.48, 5.406, 17.352], [10.25, 5.385, 14.147], [3.914, 7.568, 13.919], [6.973, 6.582, 16.074], [7.186, 0.546, 17.272], [4.891, 2.414, 15.446], [7.816, 5.739, 14.418], [2.387, 9.904, 16.496], [-0.009, 1.898, 11.599], [4.202, -0.148, 17.603], [6.739, 3.314, 12.512], [3.604, 3.184, 15.68], [5.916, 2.718, 16.596], [0.618, 1.972, 15.34], [0.794, 3.863, 16.28], [8.941, 9.575, 14.49], [2.241, 0.324, 12.141]]}, "run_times": ["melt and quench of 2 cells with the learned potential PET-MAD, 64 runs (166 atoms): 2,189 to 5,757 s each on 4 vCPUs (AMD EPYC, Intel Xeon).", "r²SCAN relaxation, 128 runs (166 atoms): 149 to 872 s each on 16 vCPUs (AMD EPYC, Intel Xeon).", "HSE06 single point, 4 runs (166 atoms): 520 to 951 s each on 16 vCPUs (AMD EPYC, Intel Xeon)."]}